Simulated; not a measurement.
{"formula": "KNa3Np2S6", "space_group": "C2/m", "property": "effective masses", "method": {"name": "r²SCAN without spin–orbit coupling or phonons, as the bare bands' conductivity masses, averaged over each edge's carriers at 300 K", "program": "The DFT code and BoltzTraP2 26.3.1"}, "notes": ["A carrier's mass is the harmonic mean over directions.", "The distance to the next band is the least at one k-point, among the states within 0.1 eV of the edge.", "The masses are averaged over magnetic domains.", "The moments are held in their order, which a real crystal may have lost at 300 K. Another order, even of nearly the same energy, can halve or double a heavy mass.", "Values are capped at 50 mₑ. A heavier mass is only rough, and the interpolation's noise can make it far too light.", "In reality an actinide's 5f bands are much changed by spin–orbit coupling and by correlation, which are left out, so the figures for any edge that is made of them are only a rough guide.", "The remaining notes are on the crystal's structure and ground state.", "A partly filled 5f shell has several states in r²SCAN, and a calculation can end in one that is up to 0.1 eV per atom above the lowest, with another gap and another ranking of the magnetic orders.", "The ground state's moments on neptunium are the spins alone, without the orbital moments that spin–orbit coupling brings. The real moments on neptunium, and their order, may be quite different, or they may vanish.", "r²SCAN puts the filled 5f levels of neptunium too high and the empty ones too low, so the real gap may be much wider than r²SCAN's.", "With spin–orbit coupling a gap in r²SCAN is usually too narrow, so it needn't be nearer the real one than the gap without.", "r²SCAN can choose the wrong magnetic order, or give one to a crystal that really has none."], "caution": "Some of these results are doubtful; see the notes after them.", "values": {"electron_mass_mₑ": "over 50", "electron_masses_by_direction_mₑ": {"along b": "over 50", "along a": "over 50", "normal to the ab plane": "over 50"}, "electron_density_of_states_mass_mₑ": 19, "effective_density_of_conduction_states_at_300_K_per_cm3": 2e+21, "distance_to_the_next_conduction_band_of_its_spin_eV": 0.08, "hole_mass_mₑ": 4.4, "hole_masses_by_direction_mₑ": {"along b": 3.0, "at 3° from c": 4.2, "at 3° from the normal to the bc plane": 9.1}, "hole_density_of_states_mass_mₑ": 6.6, "effective_density_of_valence_states_at_300_K_per_cm3": 4.2e+20, "distance_to_the_next_valence_band_of_its_spin_eV": 0.02}, "structure": {"cell": {"a": 17.531, "b": 4.083, "c": 8.362, "beta": 101.61}, "sites": [["K", "2a", 0, 0, 0], ["Na", "2c", 0, 0, 0.5], ["Na", "4i", 0.3424, 0, 0.1652], ["Np", "4i", 0.3352, 0, 0.6686], ["S", "4i", 0.1743, 0, 0.5645], ["S", "4i", 0.1776, 0, 0.1213], ["S", "4i", 0.4838, 0, 0.7223]], "relaxed_in": "r²SCAN", "starting_structure": "a calculated one from the Alexandria database"}, "ground_state": {"method": "r²SCAN", "program": "dft", "energy_above_hull_meV_per_atom": 72, "magnetic_order": "antiferromagnetic"}, "notes_on_the_results": {"notes": ["Electrons: 70 mₑ along b, 150 along a and 180 normal to the ab plane, with a harmonic mean of 110. Their density-of-states mass, with all bands and valleys, is 18.8 mₑ. At the edge's own wavevector, the next band of its spin lies 0.18 eV higher. Among the states within 0.1 eV of the edge, that vertical distance falls to about 0.08 eV.", "The gap of these bands, 1.09 eV, is well under HSE06's, 2.22, so their edges may be other states than the real ones, or have other shapes.", "The magnetic cell is twice as large as the crystal's primitive cell. That folds the bands, so the next band can be the same one, brought from another wavevector."], "on_the_method": {"known_error": "We have no test on magnets or on bands as narrow as its electrons' and holes', whose masses depend strongly on the functional, and whose real carriers often hop as small polarons."}}, "run_times": {"this_property": ["r²SCAN single point with band energies, 6 runs (24 atoms, 75 k-points, spin-polarised): from 5.0 min (bands at 1 k-point) to 14 min (bands at 297 k-points) on 16 vCPUs (Intel Xeon), summing to 50 min.", "BoltzTraP2, band interpolation and Boltzmann transport (24 atoms, 24 bands, 401 irreducible k-points): 8 s on 4 vCPUs (AMD EPYC).", "Together these used 13 vCPU-hours."]}}